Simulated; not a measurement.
{"property": "adsorption energy", "adsorbate": "RuO4", "adsorbate_name": "ruthenium tetroxide", "adsorbate_formula": "O4Ru", "surface": "bare wurtzite ZnO(10-10)", "series": ["Adsorption of compounds of Ru on bare wurtzite ZnO(10-10), changing the ligands", "Adsorption of RuO4 on the bare nonpolar faces of hexagonal semiconductors, changing the compound", "Adsorption of RuO4 on bare oxides, changing the oxide", "Adsorption of RuO4 on wurtzite ZnO(10-10), changing how the surface is ended"], "definition": "The energy of the slab with one adsorbate, less those of the relaxed clean slab and the free adsorbate, so that a negative one means binding. It has no zero-point, thermal or spin–orbit term.", "method": "Plane-wave PAW DFT, with a dipole correction and Gaussian smearing of 0.01 eV, extrapolated to none. r²SCAN+rVV10 relaxed the slabs at a cutoff of 570 eV with the Γ point. rev-vdW-DF2, RPBE-D3 and HSE06-D3 are self-consistent single points on those structures, at 510 eV. D3 is the dftd3 library's, with zero damping for RPBE and Becke–Johnson damping for HSE06. The free adsorbate is in a box, at Γ. The DFT code's cutoffs are the middle of a smooth edge, and its single points have its search for lower electronic states. The slab's runs have no spin, and that with the adsorbate was tested for a magnetic state. This state may have a partly filled band, so it and the clean slab also had single points with a Γ-centred 3×3 mesh. Those move its energy in r²SCAN+rVV10 only by 0.02 eV (1% of the first value), and the first mesh's values are kept.", "slab": "The slab was cut from the bulk crystal, with 4 bilayers, of which the lowest 2 are held. Its back is bare and relaxed. Its cell has 64 Zn and 64 O, and one adsorbate on one side, which is 0.75 per nm².", "search": "The learned potential PET-MAD with D3 and another learned potential proposed poses from 208 starts and 48 further moves. DFT took a few steps in 10 trials, and went on to relax 4. The search was for the whole molecule, and didn't look for its reactions, whose products may lie much lower. Starts were put in contact, so a barrier may lie between the gas and a structure here.", "known_errors": "Against 25 measured energies of small molecules on bare MgO, TiO₂ and ZnO, r²SCAN+rVV10 passed our check. It missed them by 0.12 eV on average (20% of their mean), always binding too strongly, and changes between like cases by 0.08 eV (23%). The other methods' errors in the energies were 9% in rev-vdW-DF2, 17% in RPBE-D3, 24% in HSE06-D3 and 19% in ωB97M-V. None of those adsorbates had Ru, so this case counts as unchecked. In 76 adsorptions of molecules on silicon and, less often, its oxide and nitride, mostly weak ones, the mean differences from our values corrected to CCSD(T) were 8% (0.05 eV) for r²SCAN+rVV10, 10% for rev-vdW-DF2, 12% for ωB97M-V, 15% for RPBE-D3 and 17% for HSE06-D3. In 70 random cases, two searches that were at least as thorough as this one differed by over 0.05 eV in five (by up to 1.2 eV, or about 50%), and in a sixth only one of them found a minimum with the molecule whole. So a lower structure is missed in a few per cent or more. In 25 cases, 1.3 to 2 times the area moved the energy by 0.02 eV on average (1%), and 0.19 at most. In 27 cases on nine crystalline faces, a slab half as thick again moved it by 0.01 eV on average (1%) and 0.08 at most, but on rutile TiO₂(110) the thickness moved it by up to 0.3 eV (12%).", "doubts": ["Some of these results are doubtful; see the notes after them."], "adsorption_energy_eV": {"r²SCAN+rVV10": -1.3, "rev-vdW-DF2": -0.99, "RPBE-D3": -1.16, "HSE06-D3": -0.82}, "agreement": "The 4 functionals agree on the sign. They span 0.48 eV, or 37% of r²SCAN+rVV10's value.", "log10_of_the_desorption_rate_per_s": {"about": "Only an estimate, which takes the binding energy for the barrier. Its prefactor of 1e16 per second is assumed, and could be off by two or three powers of ten. Each 0.1 eV of error in the energy is about another, and r²SCAN+rVV10 mostly binds too strongly, so the true rate is probably higher, and may lie outside the range. A reaction may come first.", "150 °C": {"r²SCAN+rVV10": 1, "range_over_the_functionals": [1, 6]}, "300 °C": {"r²SCAN+rVV10": 5, "range_over_the_functionals": [5, 9]}}, "in_r²SCAN+rVV10": {"geometry": {"about": "A bond here is a distance within 0.4 Å of the sum of two covalent radii, or 0.3 Å with H.", "binding": "2 of its O are each bonded to 1 Zn of the surface.", "bonds_to_the_surface": {"adsorbate O (which had bonds to 1 Ru) to surface Zn (which had bonds to 3 O)": {"ang": [2.04, 2.04], "bond_index_ICOBI": [0.14, 0.14]}}, "height_of_its_lowest_O_over_the_outermost_O_ang": 1.76, "its_most_changed_bonds_free_and_adsorbed_ang": {"Ru–O": [[1.682, 1.729], [1.682, 1.728], [1.682, 1.677], [1.682, 1.68]]}, "largest_move_in_the_slab_but_for_H_ang": {"Zn": 0.25}, "shortest_distance_to_its_periodic_images_ang": 8.22}, "parts_of_the_energy_eV": {"straining_the_slab": 0.25, "straining_the_adsorbate": 0.12, "joining_the_two_in_those_shapes": -1.67}, "rVV10's_term_within_the_whole_eV": -0.31, "bader_charges_e": {"net_on_the_adsorbate's_atoms": -0.37, "at_its_closest_bonds_before_and_after": {"adsorbate O (which had bonds to 1 Ru)": [-0.61, -0.77], "surface Zn (which had bonds to 3 O)": [1.25, 1.32]}}, "dipole_of_the_free_adsorbate_debye": 0.0, "shift_of_the_vacuum_level_on_adsorption_eV": 0.0, "vibrations": {"about": "Harmonic and unscaled. The slab is fixed but for atoms bonded to the adsorbate (unless 6.5 or more times as heavy as their partner), so some modes are partly the slab's. The zero-point change is with all of it fixed. The adsorbed list has only modes with over 12% of their kinetic energy on the adsorbate. Modes against the surface are rough, and those under 100 cm⁻¹ aren't listed.", "free_per_cm": [987, 986, 986, 966, 363, 363, 363, 336, 336], "adsorbed_per_cm": [975, 968, 889, 840, 361, 358, 331, 311, 304, 193, 172, 127], "change_of_zero_point_energy_on_adsorption_eV": 0.01}, "other_relaxed_structures": [{"binding": "Its Ru is bonded to 1 O of the surface; 2 of its O are each bonded to 1 Zn of the surface.", "closest_bonds": ["adsorbate Ru (which had bonds to 4 O) to surface O (which had bonds to 3 Zn), 2.07 Å", "adsorbate O (which had bonds to 1 Ru) to surface Zn (which had bonds to 3 O), 1.95 Å"], "energy_from_the_same_zero_eV": -1.25}], "structure": {"about": "In Å, from the slab's nearest atom, with z along the outward normal.", "cell_ang": [[12.903, 0.0, 0.0], [0.0, 10.392, 0.0], [0.0, 0.0, 26.0]], "adsorbate": ["Ru 1.60 -1.47 2.65", "O 0.21 -0.82 1.85", "O 1.60 -3.14 2.45", "O 2.99 -0.82 1.85", "O 1.60 -1.02 4.27"], "nearest_atoms_of_the_slab": ["Zn 0.00 0.00 0.00", "Zn 3.20 0.00 0.00", "O 0.00 -3.31 0.08", "O 3.20 -3.31 0.08", "O 1.60 -0.72 -0.86", "O 3.21 1.87 0.06", "O -0.01 1.87 0.06", "O -1.61 -0.72 -0.83", "O 4.81 -0.72 -0.83", "Zn 1.60 -2.68 -0.78", "Zn -1.63 -2.68 -0.70", "Zn 4.83 -2.68 -0.70", "Zn 0.00 -5.12 -0.23", "Zn 3.20 -5.12 -0.23"]}}, "orbital_levels_from_the_vacuum_eV": {"about": "A thin slab's edges differ from a thick crystal's, and may be those of either face. An empty level within 1.2 eV of the vacuum is left out.", "r²SCAN+rVV10": {"clean_slab_over_the_whole_zone": {"highest_filled": -5.9, "lowest_empty": -4.64}, "free_adsorbate": {"highest_filled": -9.23, "lowest_empty": -5.73}, "with_the_adsorbate_on_the_mesh": {"highest_filled": -5.9, "lowest_empty": -5.87, "shares_of_those_on_the_adsorbate": [0.0, 0.81]}}, "HSE06": {"clean_slab_over_the_whole_zone": {"highest_filled": -6.7, "lowest_empty": -4.16}, "free_adsorbate": {"highest_filled": -10.05, "lowest_empty": -5.56}, "with_the_adsorbate_on_the_mesh": {"highest_filled": -6.38, "lowest_empty": -6.06, "shares_of_those_on_the_adsorbate": [0.0, 0.84]}}}, "notes_on_the_results": {"doubts": ["With the adsorbate the slab has little or no gap in r²SCAN+rVV10, so the energy may depend more than usual on the cell, the mesh and the functional."]}, "runs_below": "They are those on the slab with its adsorbate, and any that ran out of memory. The references' had like inputs, and are left out with their warnings. The first steps were stopped after six on purpose, which the DFT code can call a failure.", "run_times": ["relaxations with a learned potential, and not DFT (133 atoms): 26 s on one shared H100.", "search for poses with the learned potential PET-MAD-S 1.6.0 and D3 (133 atoms): 781 s on 16 vCPUs (Intel Xeon).", "r²SCAN+rVV10 first steps from several poses in the DFT code, 3 runs (133 atoms): 246 to 509 s each on 8 vCPUs (AMD EPYC).", "r²SCAN+rVV10 relaxation, 3 runs (133 atoms): 102 to 232 s each on 8 vCPUs (Intel Xeon).", "r²SCAN+rVV10 forces at displaced structures, for vibrations, in the DFT code (133 atoms): 1,246 s on 8 vCPUs (AMD EPYC).", "r²SCAN+rVV10 single point, 2 runs (133 atoms): 322 to 1,819 s each on 8 vCPUs (Intel Xeon).", "rev-vdW-DF2 and RPBE single points (133 atoms): 77 s on 8 vCPUs (Intel Xeon).", "HSE06 single point (133 atoms): 988 s on 8 vCPUs (Intel Xeon).", "r²SCAN+rVV10 single point (133 atoms): 272 s on 16 vCPUs (AMD EPYC)."]}